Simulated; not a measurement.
{"material": "amorphous La₅₀Hf₃₆Bi₁₄ oxide", "nominal_atomic_percent": {"Bi": 5.22, "Hf": 13.43, "La": 18.66, "O": 62.69}, "how_its_cells_were_made": "The learned potential PET-MAD-S 1.6 cooled 6 melts of about 100 atoms (starting temperature 4300 to 4500 K) at 95 to 99 K/ps, with its pressure corrected to DFT's, to 45% of their starting temperature, and then to 300 K in a few ps. VASP, in r²SCAN+rVV10 without spin, then relaxed each glass's atoms and volume at 0 K. Springs kept the hot anions from pairing. So fast a quench leaves more disorder than a real glass has, and the composition may really crystallise or unmix.", "cell": "Number 5 of 6. One cell's values scatter about the glass's.", "atoms_in_the_cell": {"Bi": 5, "Hf": 14, "La": 19, "O": 64}, "structure": {"method": "A learned potential's quench, last relaxed in r²SCAN+rVV10 by our DFT code.", "cubic_cell_side_angstrom": 11.674, "positions_angstrom": {"Bi": [[2.32, 1.39, 4.7], [9.11, 5.3, 0.98], [1.49, 11.41, 1.85], [10.88, 7.76, 7.4], [6.44, 1.1, 7.85]], "Hf": [[8.5, 6.29, 4.41], [4.59, 10.76, 5.1], [10.56, 0.19, 5.22], [5.54, 5.76, 1.75], [2.59, 3.97, 11.18], [9.17, 8.56, 11.16], [0.73, 6.07, 5.02], [8.71, 5.09, 9.47], [7.09, 11.18, 11.11], [3.57, 0.69, 10.04], [9.46, 10.98, 8.28], [6.99, 5.07, 6.92], [0.38, 4.37, 8.95], [0.74, 1.47, 8.32]], "La": [[5.01, 1.09, 1.67], [6.78, 7.98, 8.67], [0.62, 9.89, 10.45], [8.88, 0.78, 2.11], [7.92, 9.9, 5.49], [5.78, 3.73, 10.54], [2.7, 6.95, 8.91], [4.67, 7.18, 4.91], [11.11, 8.92, 3.46], [7.08, 8.85, 2.19], [4.44, 9.14, 11.31], [6.3, 2.73, 4.5], [1.11, 6.94, 0.8], [10.24, 3.62, 5.94], [1.56, 10.13, 6.56], [3.76, 3.75, 7.19], [2.99, 4.35, 3.22], [11.58, 3.05, 2.35], [9.84, 2.07, 10.54]], "O": [[3.24, 0.1, 6.22], [5.29, 3.82, 2.74], [9.61, 2.89, 1.09], [5.09, 5.6, 6.61], [7.06, 4.99, 0.54], [10.49, 4.52, 10.21], [6.99, 1.31, 0.32], [7.78, 9.91, 7.75], [0.49, 5.84, 7.54], [5.79, 10.61, 1.06], [10.45, 10.03, 6.62], [7.99, 3.28, 9.92], [7.92, 4.37, 5.2], [3.83, 0.08, 3.57], [10.05, 9.51, 9.52], [2.07, 11.66, 8.87], [3.94, 6.4, 2.87], [0.96, 8.64, 8.38], [9.42, 10.86, 3.86], [1.54, 3.22, 7.56], [3.68, 4.55, 9.45], [6.71, 5.45, 8.92], [0.5, 4.09, 4.48], [0.53, 10.84, 4.35], [8.3, 0.31, 9.65], [0.44, 8.06, 5.66], [4.56, 1.87, 8.66], [5.56, 7.63, 0.98], [6.3, 3.08, 6.96], [9.39, 5.13, 2.99], [6.84, 1.03, 3.16], [8.89, 8.22, 4.03], [0.65, 6.81, 3.18], [2.67, 5.74, 5.33], [2.21, 2.15, 2.53], [10.31, 6.0, 5.43], [7.11, 9.14, 10.65], [1.25, 2.71, 10.11], [8.74, 7.53, 1.18], [5.93, 9.38, 4.32], [6.09, 0.12, 5.96], [4.59, 8.14, 9.18], [2.33, 8.17, 10.88], [0.39, 0.76, 6.51], [3.85, 2.24, 11.34], [6.71, 6.5, 3.32], [11.39, 0.74, 1.27], [9.01, 4.94, 7.59], [3.56, 9.13, 5.72], [4.19, 4.88, 0.43], [8.68, 10.44, 0.61], [11.04, 0.29, 9.29], [1.43, 5.5, 10.32], [10.29, 1.87, 4.15], [5.23, 11.28, 10.08], [11.09, 7.98, 11.38], [10.79, 2.81, 8.27], [9.08, 0.58, 6.6], [2.75, 11.18, 11.57], [0.71, 9.45, 1.49], [7.41, 6.97, 6.18], [3.9, 2.81, 4.98], [1.46, 4.5, 1.16], [8.69, 7.05, 9.91]]}}, "density": {"method": "The volume that VASP's r²SCAN+rVV10 gave after the learned potential's quench.", "known_error": "It was 4% from the measured density (root mean square) in 45 oxide glasses and dense films.", "g_per_cm3": 7.52}, "thermal_conductivity": {"method": "Calculated by the harmonic theory of Allen and Feldman, in r²SCAN+rVV10 without spin, by our plane-wave PAW DFT code. That relaxed the cell's atoms again at its volume, to 0.003 eV/Å, and found its force constants by perturbation theory, at 500 eV and Γ. They were interpolated to 4×4×4 wavevectors, with the long-ranged forces of the Born charges. A mode's diffusivity sums its couplings to the others by the heat flux, and we gave that sum's delta function a Gaussian's standard deviation of 0.86 meV, which is four spacings of the lower half of the modes. The modes have Bose–Einstein statistics, and the structure is frozen at every temperature. Anharmonicity, the long free paths of sound waves, any electrons' heat and a film's interfaces are left out.", "known_error": "It usually reads low, and it failed its check on films. For about 55 bulk oxide glasses at room temperature, it gave a median 0.8 of the measured value, and 0.65 to 1.1 for eight in ten. About a quarter of those were measured as diffusivities, which we multiplied by our own heat capacities. For 19 oxide and nitride films the median was 0.8 too, but that range was 0.5 to 1.6, and it predicted the changes between one laboratory's films no better than assuming none. In–Zn and In–Ga–Zn oxides read 0.45 to 0.75, and no oxide of Hf or Zr could be checked. Other temperatures are nearly unchecked, and the cold values can be much lower still, as Si₃N₄'s was at 100 K.", "at_300_k_w_per_m_k": 0.669, "along_x_y_and_z_at_300_k_w_per_m_k": [0.694, 0.676, 0.638], "by_temperature_w_per_m_k": {"100 K": 0.377, "150 K": 0.495, "200 K": 0.577, "250 K": 0.632, "300 K": 0.669, "400 K": 0.714, "500 K": 0.737, "600 K": 0.751}}, "dielectric_response": {"method": "Perturbation theory in r²SCAN+rVV10 by our DFT code, on a shifted 2×2×2 mesh, with the ions' part from the harmonic modes at Γ. One soft mode can dominate that part in a cell.", "known_error": "These weren't themselves checked against measurements. In 356 oxide cells both constants were a median 2% above those of a method in VASP, whose static constant erred by about 25% against measured oxides. That one was 1.6 to 1.8 times too high for five of nine films with much La or Zr, and only 0.4 to 0.6 of the four highest measured constants, those of Nb₂O₅, SrTa₂O₆, LaLuO₃ and a bismuth borate.", "electronic_dielectric_constant": 4.36, "static_dielectric_constant": 26.4, "mean_born_charges_e": {"Bi": 3.89, "Hf": 4.92, "La": 4.17, "O": -2.62}}, "run_times": ["r²SCAN+rVV10 relaxation, perturbation theory with a field and Allen–Feldman sums in our DFT code (102 atoms): 1,562 s on 16 vCPUs (AMD EPYC)."]}